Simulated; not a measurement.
{"formula": "C4H9NaO7", "space_group": "P-1", "property": "phonon spectrum", "method": {"name": "harmonic phonons by finite displacements in r²SCAN+rVV10", "program": "The DFT code for the forces and phonopy 4.13 for the interpolation, with our own scripts for the force constants and sums", "known_error": "In our tests of r²SCAN on insulators without moments, the highest optical frequency at Γ, without any longitudinal shift, was typically 1.3% from the measured one (91 crystals) and the entropy at 298 K 1.2% (62), with nine in ten within about 6 and 4%, but one soft polar mode was 30% too low."}, "notes": ["The force constants are from frozen waves at 8 distinct wavevectors, on a superlattice that is at least 11 Å across.", "The LO–TO splitting is from Born charges and ε∞ found by perturbation theory with r²SCAN.", "The optical frequencies at Γ are without the shift of the longitudinal modes.", "The sums over the modes are given whether or not the crystal survives to each temperature, and leave out anharmonicity and thermal expansion.", "An instability between the calculated wavevectors could be missed, as could a weak one to a uniform strain.", "The Debye temperature is that of a Debye spectrum with the same mean frequency, and can lie far from the usual one, which rests on the sound waves.", "The dispersion's lines are in the reciprocal axes of the conventional cell, and run from Γ up to the wave that doubles the primitive cell. A point with * is interpolated, which is least sure for the lowest branches, and can make a real mode imaginary. At ζ = 0 the longitudinal modes have their shift for that direction. Only the lowest and the highest modes are listed, and … stands for the rest.", "Wavevectors q are in the reciprocal axes of the conventional cell.", "The remaining notes are on the crystal's structure and ground state.", "The gap in r²SCAN+rVV10 is typically 20 to 30% too narrow, by our tests."], "caution": "Some of these results are doubtful; see the notes after them.", "values": {"has_imaginary_modes": null, "highest_frequency_cm-1": 3663, "optical_frequencies_at_gamma_cm-1": [54, 56, 67, 74, 85, 92, 103, 108, 110, 115, 118, 120, 128, 133, 139, 141, 146, 160, 161, 166, 174, 184, 187, 200, 208, 214, 220, 227, 232, 236, 244, 246, 258, 281, 283, 290, 294, 296, 313, 328, 336, 356, 364, 429, 433, 485, 501, 553, 559, 580, 593, 596, 608, 611, 612, 623, 626, 654, 658, 665, 673, 724, 740, 744, 749, 772, 782, 805, 817, 819, 820, 855, 879, 897, 904, 904, 909, 966, 967, 1041, 1046, 1098, 1135, 1226, 1227, 1323, 1324, 1384, 1385, 1419, 1420, 1553, 1557, 1580, 1586, 1651, 1652, 1665, 1678, 1682, 1685, 1696, 1699, 1720, 1739, 2174, 2242, 3141, 3142, 3160, 3161, 3368, 3371, 3438, 3439, 3465, 3466, 3480, 3482, 3617, 3618, 3645, 3651], "highest_longitudinal_frequency_at_gamma_cm-1": 3663, "frequencies_at_zone_boundary_cm-1": {"q = (0, 0, 1/2)": [20, 36, 37, 46, 59, 77, 78, 90, 91, 94, 105, 114, 115, 119, 124, 133, 133, 134, 143, 145, 158, 160, 164, 176, 187, 188, 197, 205, 214, 217, 233, 233, 234, 244, 248, 259, 285, 285, 294, 294, 305, 312, 327, 337, 355, 366, 429, 433, 485, 500, 555, 558, 585, 586, 596, 606, 615, 618, 624, 634, 660, 662, 669, 680, 727, 738, 748, 749, 772, 783, 805, 817, 819, 821, 856, 879, 898, 898, 909, 910, 966, 968, 1041, 1046, 1098, 1135, 1226, 1227, 1323, 1324, 1385, 1386, 1419, 1420, 1555, 1565, 1580, 1608, 1651, 1656, 1663, 1679, 1683, 1689, 1698, 1700, 1737, 1739, 2174, 2278, 3141, 3142, 3160, 3161, 3369, 3389, 3438, 3440, 3468, 3471, 3480, 3483, 3618, 3624, 3654, 3657], "q = (0, 1/2, 0)": [28, 42, 49, 64, 78, 81, 88, 91, 96, 98, 106, 109, 115, 120, 123, 130, 133, 135, 140, 150, 151, 157, 167, 168, 185, 189, 197, 200, 210, 212, 224, 228, 230, 239, 269, 270, 282, 290, 291, 296, 300, 306, 331, 333, 356, 358, 430, 431, 484, 510, 574, 576, 581, 595, 599, 600, 603, 618, 622, 624, 657, 661, 663, 666, 730, 732, 749, 757, 772, 789, 807, 815, 819, 820, 860, 892, 895, 903, 906, 907, 966, 967, 1042, 1045, 1114, 1131, 1226, 1227, 1323, 1324, 1382, 1387, 1417, 1423, 1548, 1559, 1578, 1578, 1651, 1651, 1667, 1667, 1689, 1690, 1698, 1701, 1722, 1728, 2199, 2208, 3141, 3142, 3160, 3161, 3363, 3379, 3438, 3440, 3465, 3467, 3476, 3488, 3618, 3621, 3646, 3656], "q = (0, 1/2, 1/2)": [41, 47, 52, 61, 63, 79, 87, 91, 92, 101, 102, 107, 121, 121, 129, 129, 135, 136, 141, 150, 152, 153, 165, 169, 182, 189, 196, 204, 209, 212, 221, 229, 229, 242, 268, 272, 280, 286, 290, 298, 301, 305, 332, 334, 355, 358, 430, 431, 485, 505, 572, 577, 590, 590, 594, 607, 609, 615, 619, 623, 656, 659, 664, 668, 728, 733, 750, 756, 774, 787, 808, 815, 819, 821, 861, 893, 895, 898, 906, 910, 966, 967, 1042, 1045, 1114, 1130, 1226, 1227, 1323, 1324, 1382, 1386, 1417, 1423, 1552, 1557, 1578, 1579, 1651, 1651, 1669, 1669, 1688, 1690, 1698, 1699, 1723, 1727, 2199, 2210, 3141, 3142, 3160, 3161, 3363, 3375, 3437, 3440, 3467, 3468, 3475, 3488, 3618, 3623, 3649, 3651], "q = (1/2, 0, 0)": [44, 47, 66, 71, 74, 79, 80, 87, 98, 101, 110, 111, 116, 121, 128, 130, 136, 137, 138, 143, 150, 166, 170, 177, 179, 188, 199, 199, 212, 216, 228, 232, 240, 248, 250, 261, 277, 278, 297, 305, 306, 307, 334, 344, 346, 348, 429, 435, 485, 500, 558, 566, 596, 596, 604, 606, 618, 620, 626, 638, 653, 656, 676, 678, 697, 712, 754, 755, 769, 780, 804, 821, 823, 823, 868, 887, 893, 894, 905, 907, 968, 969, 1041, 1047, 1098, 1134, 1234, 1234, 1319, 1320, 1385, 1393, 1416, 1420, 1559, 1575, 1576, 1593, 1648, 1651, 1667, 1674, 1682, 1682, 1700, 1704, 1725, 1727, 2169, 2225, 3141, 3142, 3160, 3161, 3358, 3368, 3458, 3459, 3468, 3474, 3482, 3493, 3616, 3618, 3647, 3648], "q = (1/2, 0, 1/2)": [52, 56, 68, 68, 75, 78, 84, 87, 94, 106, 109, 114, 114, 119, 121, 130, 136, 138, 144, 147, 153, 153, 165, 174, 181, 192, 200, 200, 215, 216, 228, 230, 238, 244, 249, 264, 282, 282, 298, 301, 303, 305, 334, 344, 347, 348, 430, 435, 488, 496, 558, 561, 595, 604, 605, 608, 616, 619, 630, 633, 654, 655, 677, 681, 699, 708, 751, 756, 769, 779, 804, 821, 824, 824, 868, 887, 890, 895, 905, 909, 968, 969, 1041, 1047, 1098, 1134, 1234, 1234, 1319, 1320, 1386, 1394, 1416, 1420, 1565, 1566, 1576, 1593, 1649, 1651, 1666, 1675, 1680, 1684, 1700, 1704, 1724, 1728, 2169, 2229, 3141, 3142, 3160, 3161, 3358, 3368, 3458, 3459, 3467, 3479, 3480, 3488, 3616, 3619, 3647, 3649], "q = (1/2, 1/2, 0)": [60, 64, 70, 79, 80, 88, 89, 92, 96, 100, 103, 107, 113, 118, 126, 135, 137, 141, 146, 152, 152, 154, 158, 175, 179, 183, 199, 200, 204, 214, 216, 230, 237, 240, 269, 275, 277, 283, 293, 302, 303, 310, 337, 339, 345, 347, 432, 432, 481, 490, 582, 583, 587, 591, 605, 608, 620, 621, 628, 631, 656, 659, 680, 681, 698, 706, 739, 748, 780, 793, 808, 816, 823, 825, 870, 886, 892, 893, 906, 908, 968, 969, 1042, 1045, 1112, 1129, 1233, 1234, 1319, 1320, 1388, 1389, 1416, 1419, 1553, 1560, 1579, 1582, 1649, 1649, 1661, 1673, 1683, 1690, 1699, 1707, 1722, 1726, 2189, 2200, 3141, 3142, 3160, 3160, 3361, 3362, 3456, 3457, 3472, 3475, 3480, 3484, 3618, 3618, 3649, 3649], "q = (1/2, 1/2, 1/2)": [64, 68, 69, 79, 80, 84, 89, 96, 97, 98, 109, 110, 114, 120, 128, 133, 134, 139, 141, 145, 152, 156, 162, 173, 180, 181, 200, 201, 206, 214, 220, 226, 236, 236, 268, 271, 276, 282, 295, 301, 306, 308, 339, 340, 345, 346, 432, 432, 480, 492, 577, 586, 596, 597, 603, 607, 613, 615, 630, 631, 656, 657, 680, 685, 696, 706, 742, 745, 780, 791, 810, 816, 824, 825, 869, 886, 889, 895, 905, 908, 969, 969, 1042, 1045, 1112, 1129, 1233, 1234, 1319, 1320, 1388, 1389, 1417, 1419, 1548, 1566, 1579, 1582, 1649, 1649, 1663, 1671, 1682, 1690, 1698, 1709, 1723, 1724, 2189, 2201, 3141, 3142, 3160, 3160, 3361, 3361, 3455, 3458, 3470, 3476, 3481, 3483, 3618, 3618, 3646, 3651]}, "dispersion_cm-1": {"(ζ, 0, 0)": {"ζ = 0": [0, 0, 0, 54, 56, 67, 75, 85, 92, 104, 108, 112, 115, 118, 120, 128, 133, "…", 3496, 3617, 3618, 3646, 3651], "ζ = 1/4*": [26, 32, 60, 63, 68, 78, 80, 84, 89, 99, 105, 106, 117, 120, 122, "…", 3495, 3616, 3618, 3646, 3650], "ζ = 1/2": [44, 47, 66, 71, 74, 79, 80, 87, 98, 101, 110, 111, 116, 121, 128, "…", 3493, 3616, 3618, 3647, 3648]}, "(0, ζ, 0)": {"ζ = 0": [0, 0, 0, 54, 56, 67, 75, 85, 92, 108, 108, 111, 115, 120, 121, 128, 133, "…", 3485, 3618, 3618, 3651, 3656], "ζ = 1/4*": [18, 25, 52, 60, 67, 70, 83, 88, 93, 96, 105, 110, 113, 118, 123, "…", 3487, 3617, 3621, 3648, 3656], "ζ = 1/2": [28, 42, 49, 64, 78, 81, 88, 91, 96, 98, 106, 109, 115, 120, 123, "…", 3488, 3618, 3621, 3646, 3656]}, "(0, 0, ζ)": {"ζ = 0": [0, 0, 0, 54, 56, 67, 75, 85, 92, 103, 108, 111, 115, 120, 121, 128, 133, "…", 3483, 3618, 3624, 3651, 3660], "ζ = 1/4*": [12, 19, 45, 50, 55, 66, 78, 82, 89, 102, 106, 111, 118, 119, 124, "…", 3483, 3618, 3624, 3652, 3659], "ζ = 1/2": [20, 36, 37, 46, 59, 77, 78, 91, 91, 94, 105, 114, 115, 119, 124, "…", 3483, 3618, 3624, 3654, 3657]}}, "density_of_states": {"bin_width_cm-1": 200, "percent_of_modes": [21, 15, 7, 12, 10, 3, 5, 5, 8, 0, 1, 1, 0, 0, 0, 3, 2, 5, 3]}, "mean_frequency_cm-1": 1042, "mean_frequency_by_element_cm-1": {"Na": 196, "H": 1671, "C": 888, "O": 443}, "debye_temperature_of_the_mean_frequency_K": 1999, "widest_gap_cm-1": 863, "branch_groups": [{"branches": 42, "range_cm-1": [0, 313], "kinetic_energy_percent": {"O": 65, "C": 15, "Na": 14}}, {"branches": 4, "range_cm-1": [327, 370], "kinetic_energy_percent": {"O": 74, "C": 19}}, {"branches": 2, "range_cm-1": [429, 435], "kinetic_energy_percent": {"O": 78, "C": 19}}, {"branches": 2, "range_cm-1": [480, 514], "kinetic_energy_percent": {"H": 94}}, {"branches": 10, "range_cm-1": [553, 638], "kinetic_energy_percent": {"H": 66, "C": 17, "O": 16}}, {"branches": 4, "range_cm-1": [646, 685], "kinetic_energy_percent": {"H": 59, "O": 22, "C": 19}}, {"branches": 6, "range_cm-1": [696, 793], "kinetic_energy_percent": {"H": 90}}, {"branches": 4, "range_cm-1": [804, 825], "kinetic_energy_percent": {"C": 66, "O": 24}}, {"branches": 1, "range_cm-1": [855, 870], "kinetic_energy_percent": {"H": 93}}, {"branches": 5, "range_cm-1": [879, 911], "kinetic_energy_percent": {"H": 38, "C": 36, "O": 26}}, {"branches": 2, "range_cm-1": [966, 969], "kinetic_energy_percent": {"C": 42, "O": 42, "H": 17}}, {"branches": 2, "range_cm-1": [1041, 1047], "kinetic_energy_percent": {"H": 80, "C": 20}}, {"branches": 1, "range_cm-1": [1098, 1114], "kinetic_energy_percent": {"H": 96}}, {"branches": 1, "range_cm-1": [1129, 1135], "kinetic_energy_percent": {"H": 96}}, {"branches": 2, "range_cm-1": [1226, 1235], "kinetic_energy_percent": {"H": 84}}, {"branches": 2, "range_cm-1": [1319, 1324], "kinetic_energy_percent": {"C": 49, "O": 31, "H": 20}}, {"branches": 2, "range_cm-1": [1382, 1394], "kinetic_energy_percent": {"C": 46, "H": 35, "O": 18}}, {"branches": 2, "range_cm-1": [1416, 1423], "kinetic_energy_percent": {"C": 48, "H": 34, "O": 18}}, {"branches": 4, "range_cm-1": [1547, 1609], "kinetic_energy_percent": {"C": 45, "H": 33, "O": 22}}, {"branches": 8, "range_cm-1": [1648, 1709], "kinetic_energy_percent": {"H": 71, "C": 23}}, {"branches": 2, "range_cm-1": [1720, 1740], "kinetic_energy_percent": {"C": 52, "H": 32, "O": 17}}, {"branches": 2, "range_cm-1": [2169, 2278], "kinetic_energy_percent": {"H": 85}}, {"branches": 2, "range_cm-1": [3141, 3142], "kinetic_energy_percent": {"H": 92}}, {"branches": 2, "range_cm-1": [3160, 3161], "kinetic_energy_percent": {"H": 92}}, {"branches": 2, "range_cm-1": [3358, 3395], "kinetic_energy_percent": {"H": 95}}, {"branches": 6, "range_cm-1": [3437, 3496], "kinetic_energy_percent": {"H": 94}}, {"branches": 2, "range_cm-1": [3616, 3630], "kinetic_energy_percent": {"H": 94}}, {"branches": 2, "range_cm-1": [3645, 3663], "kinetic_energy_percent": {"H": 94}}], "zero_point_energy_meV_per_atom": 193.8, "vibrational_free_energy_meV_per_atom": {"50 K": 194, "100 K": 192, "200 K": 185, "298 K": 174, "600 K": 117, "1000 K": 1}, "vibrational_entropy_J_per_K_mol_atoms": {"50 K": 1.3, "100 K": 4.0, "200 K": 9.0, "298 K": 13.1, "600 K": 23.1, "1000 K": 32.4}, "isochoric_heat_capacity_J_per_K_mol_atoms": {"50 K": 2.5, "100 K": 5.5, "200 K": 9.1, "298 K": 11.7, "600 K": 16.7, "1000 K": 19.9}, "isochoric_specific_heat_at_298_K_J_per_g_K": 1.28, "mean_on_site_force_constant_N_per_m": {"Na": 63, "H": 247, "C": 827, "O": 495}, "rms_displacement_along_one_axis_at_298_K_Å": null, "rms_displacement_along_one_axis_at_0_K_Å": null, "rms_displacement_by_axis_at_298_K_Å": null}, "structure": {"cell": {"a": 5.858, "b": 6.078, "c": 11.143, "alpha": 103.76, "beta": 91.23, "gamma": 99.19}, "sites": [["Na", "2i", 0.2465, 0.4596, 0.0691], ["H", "2i", 0.0928, 0.2479, 0.4947], ["H", "2i", 0.1761, 0.1637, 0.2309], ["H", "2i", 0.1832, 0.8993, 0.0473], ["H", "2i", 0.1801, 0.7894, 0.906], ["H", "2i", 0.2408, 0.3621, 0.8272], ["H", "2i", 0.3644, 0.1642, 0.8366], ["H", "2i", 0.4231, 0.6904, 0.3574], ["H", "2i", 0.432, 0.1593, 0.199], ["H", "2i", 0.4809, 0.2266, 0.4306], ["C", "2i", 0.0571, 0.6888, 0.3503], ["C", "2i", 0.1897, 0.8077, 0.6485], ["C", "2i", 0.2837, 0.7165, 0.4193], ["C", "2i", 0.3385, 0.7643, 0.5413], ["O", "2i", 0.0271, 0.2029, 0.3693], ["O", "2i", 0.0485, 0.6382, 0.2364], ["O", "2i", 0.131, 0.2847, 0.5908], ["O", "2i", 0.1421, 0.7533, 0.9843], ["O", "2i", 0.2781, 0.1572, 0.1621], ["O", "2i", 0.2881, 0.8525, 0.7548], ["O", "2i", 0.3773, 0.3293, 0.8676]], "relaxed_in": "r²SCAN+rVV10", "starting_structure": "a measured one from the Crystallography Open Database"}, "ground_state": {"method": "r²SCAN+rVV10", "program": "dft", "energy_above_hull_meV_per_atom": 103, "magnetic_order": "none"}, "notes_on_the_results": {"notes": ["The mode of 20 cm⁻¹ at q = (0, 0, 1/2) is within the calculation's noise of zero, and so might be imaginary.", "The zone's boundary is listed only where a wave doubles the cell. The softest mode there has 68% of its kinetic energy on O and 19% on Na, and moves the atoms mostly along b.", "A mode at Γ or on the zone's boundary is too soft, beside the calculation's noise, to be sure of its frequency or that it's real, so the displacements are unsettled and may be far off, and the sums at 50 to 200 K are less sure than the rest."]}, "run_times": {"this_property": ["r²SCAN+rVV10 single point, 568 runs: from 7 s (42 atoms, 64 k-points) to 60 s (84 atoms, 32 k-points) on 16 vCPUs, summing to 4.5 h.", "r²SCAN DFPT permittivity and Born charges with their ground state (42 atoms, 30 k-points, further k-points of its own for the field's response): 44 s on 16 vCPUs (Intel Xeon).", "phonopy, phonon spectrum and thermal properties from given force constants (42 atoms): 27 s on 4 vCPUs (AMD EPYC).", "phonopy, phonon density of states from given force constants (42 atoms): 9 s on 4 vCPUs (AMD EPYC).", "phonopy, phonon dispersion from given force constants (42 atoms): 2 s on 4 vCPUs (AMD EPYC).", "Together these used 72 vCPU-hours."]}}